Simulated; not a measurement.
{"formula": "BaMn2As2", "space_group": "I4/mmm", "property": "relaxed structure and ground state", "method": {"name": "RPBE", "program": "dft", "in_general": "The crystal is relaxed with density functional theory in a plane-wave PAW code, using RPBE, a GGA functional, with spin. DFT starts from a learned potential's guess (PET-MAD or PET-OMat) where that lies near the starting structure, and from the starting structure too where the guess goes far. A few collinear magnetic orders are tried wherever a moment survives, and the relaxation keeps the starting symmetry unless such an order lowers it. All this is at 0 K, for perfectly ordered crystals, without zero-point energy, spin–orbit coupling, a Hubbard U or long-range dispersion forces."}, "values": {"volume_Å3_per_atom": 23.58, "density_g_per_cm3": 5.59, "formation_energy_eV_per_atom": -0.687, "band_gap_eV": 0.28, "least_direct_gap_eV": 0.43, "magnetic_order": "antiferromagnetic", "net_spin_moment_μB_per_formula_unit": 0.0, "largest_atomic_spin_moment_μB": 3.59}, "structure": {"cell": {"a": 4.172, "c": 13.545}, "sites": [["Ba", "2a", 0, 0, 0], ["Mn", "4d", 0, 0.5, 0.25], ["As", "4e", 0, 0, 0.3579]], "relaxed_in": "RPBE", "starting_structure": "a calculated one from the Materials Project", "before_relaxation": {"space_group": "I4/mmm", "cell": {"a": 4.264, "c": 13.381}, "sites": [["Ba", "2a", 0, 0, 0], ["Mn", "4d", 0, 0.5, 0.25], ["As", "4e", 0, 0, 0.3619]]}}, "notes_on_the_results": {"notes": ["Relaxed BaMn₂As₂: space group I4/mmm, 5 atoms in the primitive cell, 23.58 Å³ per atom, 5.59 g/cm³", "Neighbours: Ba has 8 As at 3.52 Å [BaAs₈ cube]. Mn has 4 As at 2.55 Å and 4 Mn at 2.95 Å [MnAs₄ tetrahedron]. As has 4 Mn at 2.55 Å and 4 Ba at 3.52 Å. The shortest Ba–Mn distance is 3.98 Å.", "DFT ends in this structure both from the starting structure and from a learned potential's guess.", "Formation energy: −0.687 eV per atom, from bcc Ba (space group Im-3m), α-Mn (space group I-43m, taken as ferrimagnetic, unlike the real metal) and grey As (space group R-3m).", "Magnetism: antiferromagnetic, with no net moment. Spins are opposed in all of the Mn–Mn pairs at 2.95 Å and in none at 4.17 Å. The spins form alternating (101) layers, 2.0 Å apart. The moments within atomic spheres, whose radii are about 0.4 of each atom's shortest bond and so grow with it, are Mn ±3.59 μB.", "This is the lowest state found from 24 collinear starts. On one structure close to the final one, rougher runs with fewer k-points give the states these energies in meV per Mn, by the share of Mn–Mn pairs that are opposed: this order (all at 2.95 Å and all at 6.77 Å), −422; all at 2.95 Å and none at 6.77 Å, −402; half at 2.95 Å and none at 6.77 Å, −275; half at 2.95 Å and half at 6.77 Å, −218; parallel, 0. With each relaxed and with the full k-points, this state lies 401 meV per Mn below parallel spins. The list leaves out further states, from +2.7 up.", "Band gap (RPBE): 0.28 eV, indirect, from Γ to a point near k = (0, 0, 0.62). At their nearest, the two edges' k-points lie 0.29 Å⁻¹ apart. The least direct gap is 0.43 eV, at a point near k = (0, 0, 0.62). Here k is in the reciprocal axes of the conventional cell."]}, "run_times": {"this_calculation": ["RPBE single point, 44 runs: from 4 s (5 atoms, 400 k-points, light settings) to 23 s (10 atoms, 144 k-points, spin-polarised, light settings) on 4 vCPUs, summing to 7.2 min.", "RPBE single point, 4 runs (spin-polarised, light settings): from 10 s (10 atoms, 288 k-points) to 18 s (20 atoms, 128 k-points) on 16 vCPUs, summing to 51 s.", "RPBE relaxation, 6 runs (5 atoms, spin-polarised): from 12 s (147 k-points, 5 steps) to 24 s (400 k-points, 6 steps) on 4 vCPUs (AMD EPYC), summing to 1.7 min.", "RPBE relaxation, 7 runs (spin-polarised): from 4 s (10 atoms, 96 k-points, 2 steps) to 38 s (20 atoms, 50 k-points, 7 steps) on 16 vCPUs, summing to 2.1 min.", "RPBE single point with band energies, 2 runs (5 atoms, 400 k-points, spin-polarised): 10 s (bands at 10 k-points) and 20 s (bands at 112 k-points) on 4 vCPUs (AMD EPYC).", "Together these used 84 vCPU-minutes."]}}